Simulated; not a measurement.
{"formula": "La2Zr2O5Se2", "space_group": "I4/mmm", "property": "shifts of the vibrations at Γ with pressure", "method": {"name": "harmonic modes at Γ, from force constants by perturbation theory in r²SCAN, in cells with 2% less and more volume, with the shape and atoms relaxed", "program": "The DFT code, with our own scripts for the modes and their slopes", "known_error": "In our tests on 14 insulators without moments, half of 62 measured slopes, all under 10 cm⁻¹ per GPa, were met within 0.4, and nine in ten within 1.1."}, "notes": ["A Grüneisen parameter is −d ln ν/d ln V, and a slope is that times the frequency over the bulk modulus, both at zero pressure and 0 K.", "Under 50 cm⁻¹ neither a Grüneisen parameter nor a slope counts as a value, since a small error in the forces can change them much.", "In our tests, two codes' Grüneisen parameters differed by up to 0.15 for lines above 170 cm⁻¹, and mostly by up to 0.4 for those from 90 to 150, and none under 90 was compared. For a line near 90 cm⁻¹ that pressure softens fast, they were −5.9 and −4.4.", "Polar modes are taken at their transverse frequencies.", "The remaining notes are on the crystal's structure and ground state.", "The gap in r²SCAN is typically 20 to 30% too narrow, by our tests."], "structure": {"cell": {"a": 4.078, "c": 24.887}, "sites": [["La", "4e", 0, 0, 0.3352], ["Zr", "4e", 0, 0, 0.0783], ["O", "2a", 0, 0, 0], ["O", "8g", 0, 0.5, 0.0995], ["Se", "4e", 0, 0, 0.2041]], "relaxed_in": "r²SCAN", "starting_structure": "a calculated one from the Alexandria database"}, "values": {"highest_mode_slope_cm-1_per_GPa": 8.1, "highest_mode_gruneisen_parameter": 1.07, "least_gruneisen_parameter_of_modes_from_50_cm-1": -1.93, "modes": [{"frequency_cm-1": 49, "symmetry": "Eg", "allowed_in": "Raman", "gruneisen_parameter": null, "slope_cm-1_per_GPa": null, "kinetic_energy_and_motion": "La 47%, Zr 26%, Se 17%"}, {"frequency_cm-1": 105, "symmetry": "A1g", "allowed_in": "Raman", "gruneisen_parameter": 4.9, "slope_cm-1_per_GPa": 4.7, "kinetic_energy_and_motion": "La 71%, Se 22%"}, {"frequency_cm-1": 115, "symmetry": "Eu", "allowed_in": "infrared", "gruneisen_parameter": 1.4, "slope_cm-1_per_GPa": 1.4, "kinetic_energy_and_motion": "Zr 46%, Se 26%, O 16%"}, {"frequency_cm-1": 127, "symmetry": "Eg", "allowed_in": "Raman", "gruneisen_parameter": 1.4, "slope_cm-1_per_GPa": 1.6, "kinetic_energy_and_motion": "Zr 53%, Se 20%, La 17%"}, {"frequency_cm-1": 134, "symmetry": "A2u", "allowed_in": "infrared", "gruneisen_parameter": 2.9, "slope_cm-1_per_GPa": 3.5, "kinetic_energy_and_motion": "Se 60%, Zr 38%"}, {"frequency_cm-1": 162, "symmetry": "Eu", "allowed_in": "infrared", "gruneisen_parameter": 1.8, "slope_cm-1_per_GPa": 2.7, "kinetic_energy_and_motion": "Se 51%, La 45%"}, {"frequency_cm-1": 169, "symmetry": "Eg", "allowed_in": "Raman", "gruneisen_parameter": 2.0, "slope_cm-1_per_GPa": 3.2, "kinetic_energy_and_motion": "Se 63%, La 36%"}, {"frequency_cm-1": 171, "symmetry": "A2u", "allowed_in": "infrared", "gruneisen_parameter": 2.16, "slope_cm-1_per_GPa": 3.4, "kinetic_energy_and_motion": "La 60%, Zr 19%"}, {"frequency_cm-1": 173, "symmetry": "A1g", "allowed_in": "Raman", "gruneisen_parameter": 1.22, "slope_cm-1_per_GPa": 1.9, "kinetic_energy_and_motion": "Se 78%, La 21%"}, {"frequency_cm-1": 188, "symmetry": "Eu", "allowed_in": "infrared", "gruneisen_parameter": -1.93, "slope_cm-1_per_GPa": -3.3, "kinetic_energy_and_motion": "O 90%"}, {"frequency_cm-1": 252, "symmetry": "Eg", "allowed_in": "Raman", "gruneisen_parameter": 1.7, "slope_cm-1_per_GPa": 3.9, "kinetic_energy_and_motion": "O 83%, Zr 17%"}, {"frequency_cm-1": 254, "symmetry": "Eu", "allowed_in": "infrared", "gruneisen_parameter": 1.56, "slope_cm-1_per_GPa": 3.6, "kinetic_energy_and_motion": "O 81%, Zr 19%"}, {"frequency_cm-1": 279, "symmetry": "A1g", "allowed_in": "Raman", "gruneisen_parameter": 1.13, "slope_cm-1_per_GPa": 2.9, "kinetic_energy_and_motion": "Zr 71%, O 22%"}, {"frequency_cm-1": 285, "symmetry": "B2u", "allowed_in": "neither Raman nor infrared", "gruneisen_parameter": 0.79, "slope_cm-1_per_GPa": 2.1, "kinetic_energy_and_motion": "O 100%"}, {"frequency_cm-1": 290, "symmetry": "B1g", "allowed_in": "Raman", "gruneisen_parameter": 0.77, "slope_cm-1_per_GPa": 2.0, "kinetic_energy_and_motion": "O 100%"}, {"frequency_cm-1": 393, "symmetry": "A2u", "allowed_in": "infrared", "gruneisen_parameter": 0.54, "slope_cm-1_per_GPa": 2.0, "kinetic_energy_and_motion": "O 86%"}, {"frequency_cm-1": 478, "symmetry": "Eu", "allowed_in": "infrared", "gruneisen_parameter": 1.8, "slope_cm-1_per_GPa": 7.9, "kinetic_energy_and_motion": "O 98%; stretches Zr–O"}, {"frequency_cm-1": 478, "symmetry": "Eg", "allowed_in": "Raman", "gruneisen_parameter": 1.81, "slope_cm-1_per_GPa": 7.9, "kinetic_energy_and_motion": "O 98%; stretches Zr–O"}, {"frequency_cm-1": 500, "symmetry": "A1g", "allowed_in": "Raman", "gruneisen_parameter": 0.56, "slope_cm-1_per_GPa": 2.6, "kinetic_energy_and_motion": "O 72%, Zr 26%"}, {"frequency_cm-1": 828, "symmetry": "A2u", "allowed_in": "infrared", "gruneisen_parameter": 1.07, "slope_cm-1_per_GPa": 8.1, "kinetic_energy_and_motion": "O 94%; stretches Zr–O"}], "bulk_modulus_GPa": 109, "percent_change_of_axes_for_1_percent_of_volume": {"a": 0.25, "c": 0.51}}, "ground_state": {"method": "r²SCAN", "program": "dft", "energy_above_hull_meV_per_atom": 15, "magnetic_order": "none"}, "notes_on_the_results": {"notes": ["A separate calculation of its harmonic spectrum, by frozen waves, found no imaginary mode at its own wavevectors."]}, "run_times": {"this_property": ["r²SCAN relaxation in a fixed cell, 7 runs (11 atoms, 243 k-points): from 6 s (1 step) to 14 s (5 steps) on 16 vCPUs (AMD EPYC), summing to 75 s.", "r²SCAN DFPT Γ-point phonons with their ground state, 3 runs (11 atoms, 100 k-points): 22 to 42 s each on 16 vCPUs, summing to 90 s.", "Together these used 44 vCPU-minutes."]}}